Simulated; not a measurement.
{"formula": "Hf", "space_group": "Fmm2", "property": "electric field gradients and quadrupole couplings", "method": {"name": "r²SCAN", "program": "dft", "known_error": "In our tests on 74 crystals, none a known magnet or with a U, 83 quadrupole couplings lay typically 10% from the measured ones, but small ones can be far off, and in four salts with nearly degenerate d orbitals Fe's Mössbauer splittings were mostly 1.6 to 3 times too large."}, "notes": ["The gradients are for atoms at rest. Vzz is the tensor's principal value of largest size. A coupling is the size of eQVzz/h, for the isotope's tabulated quadrupole moment Q (Stone, IAEA, INDC(NDS)-0833, 2021). A site's number counts its element's sites in the structure's order.", "Spin–orbit coupling is left out, which can move the gradients at and beside Hf. In our tests it moved some heavy elements' by next to nothing, and Bi's in Bi₂Se₃ by over half.", "The gradients are those of the magnetic state, whose order, uneven filling of the orbitals or slight distortion can give a site a gradient or an asymmetry that the structure's symmetry forbids. Where it makes a site's atoms differ, the largest is given. An NQR line leaves out the hyperfine field of that order, which would split it."], "caution": "The crystal's structure or ground state is in some doubt; see the notes after the results.", "values": {"sites": {"Hf1": {"Vzz_1e21_V_per_m2": 10.9, "asymmetry": 0.02, "Vzz_axis": "along b", "isotope": "177Hf", "quadrupole_coupling_size_MHz": 891, "highest_NQR_line_MHz": 191}, "Hf2": {"Vzz_1e21_V_per_m2": 5.94, "asymmetry": 0.55, "Vzz_axis": "along b", "isotope": "177Hf", "quadrupole_coupling_size_MHz": 484, "highest_NQR_line_MHz": 101}}}, "structure": {"cell": {"a": 3.203, "b": 15.36, "c": 5.473}, "sites": [["Hf", "4a", 0, 0, 0], ["Hf", "8c", 0, 0.1633, 0.3389]], "relaxed_in": "r²SCAN", "starting_structure": "a calculated one from the Alexandria database"}, "ground_state": {"method": "r²SCAN", "program": "dft", "energy_above_hull_meV_per_atom": 86, "magnetic_order": "ferromagnetic", "kind_of_order_is_decided_in_this_method": false}, "notes_on_the_results": {"notes": ["The remaining notes are on the crystal's structure and ground state.", "Another structure of this formula, a measured one (COD 1539076) in space group P6_3/mmc, lies 86 meV per atom below the crystal.", "The magnetic order is undecided, since the lowest states are too close to rank with confidence. DFT often gives a metal weak moments that the real one lacks, so this one's may not be real."]}, "run_times": {"this_property": ["r²SCAN single point with electric field gradients, 2 runs (3 atoms, spin-polarised): 3.6 min (15,000 k-points) and 5.1 min (6,144 k-points) on 16 vCPUs."]}}